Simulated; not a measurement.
{"formula": "HgCd2Te3", "space_group": "Cc", "property": "surface energy and band edges", "of": {"face": "(0 1 0)", "termination": "HgCdTe2, with Cd2Te2 at 2.30 Å beneath it as cut"}, "method": {"name": "r²SCAN+rVV10 on a slab, with HSE06 for the band edges that are marked so", "program": "dft", "known_error": "In our tests on ten faces, ionisation energies were on average 0.4 eV off in HSE06 and 0.8 in r²SCAN, and up to 1.1 and 1.7 too low (MgO), and seven faces' affinities 0.3 and 0.4 eV off on average, and up to 0.9 and 1.2; the surface energy is untested."}, "notes": ["The cut breaks 3.3 Cd–Te (2.82 Å) and 3.3 Hg–Te (2.83 Å) bonds per nm², for the two new faces together.", "The slab is bare and stoichiometric. A learned potential (PET-OMat) chose its cut and starting positions, from which r²SCAN+rVV10 relaxed it, with its middle held. A reconstruction may have been missed.", "The remaining notes are on the crystal's structure and ground state.", "The ground state's two gaps alone don't show whether spin–orbit coupling has inverted the bands.", "Without spin–orbit coupling, a narrow gap in r²SCAN+rVV10 of a compound of Sb, Te, Hg or Tl can be too wide as well as too narrow.", "With spin–orbit coupling a gap in r²SCAN+rVV10 is usually too narrow, unless the bands are inverted, so it needn't be nearer the real one than the gap without."], "caution": "Some of these results are doubtful; see the notes after them.", "structure": {"cell": {"a": 7.985, "b": 13.828, "c": 7.989, "beta": 109.52}, "sites": [["Hg", "4a", 0, 0.0832, 0], ["Cd", "4a", -0.0007, 0.4168, 0.0005], ["Cd", "4a", 0.0005, 0.25, 0.5005], ["Te", "4a", 0.3751, 0.2497, 0.6261], ["Te", "4a", 0.3744, 0.4164, 0.1247], ["Te", "4a", 0.3759, 0.0835, 0.126]], "relaxed_in": "r²SCAN+rVV10", "starting_structure": "a calculated one from the Alexandria database", "slab": {"atoms": 36, "thickness_A": 20.7, "surface_cell": {"a": 7.99, "b": 7.99, "gamma": 109.5}}}, "values": {"surface_energy_J_per_m2": 0.32, "ionisation_energy_eV": 5.4, "electron_affinity_eV": 4.79, "ionisation_energy_hse06_eV": 5.62, "electron_affinity_hse06_eV": 4.6, "gap_at_face_eV": 0.61, "tensile_surface_stress_averaged_over_directions_N_per_m": 0.3, "outer_atoms_move_out_from_slab_middle_A": {"Te": 0.23, "Hg": -0.61, "Cd": -0.62}}, "ground_state": {"method": "r²SCAN+rVV10", "program": "dft", "energy_above_hull_meV_per_atom": 4, "magnetic_order": "none"}, "notes_on_the_results": {"notes": ["The values leave out spin–orbit coupling, which takes the crystal's gap from 0.61 to 0.35 eV, and can move both band edges. If it inverts the bands, the real face may have states that cross the gap."]}, "run_times": {"this_property": ["The learned potential PET-OMat, first guess at the structure, which DFT may not use (12 atoms): 16 s on 4 vCPUs (Intel Xeon).", "The learned potential PET-OMat, screening and relaxations of candidate slabs, 4 runs (at most 128 atoms): from 45 s (1 face) to 3.0 min (15 faces) on 16 vCPUs, summing to 5.6 min.", "r²SCAN+rVV10 relaxation in a fixed cell (24 atoms, 9 k-points, cell with vacuum, 6 steps): 3.1 min on 4 vCPUs (Intel Xeon 6975P-C).", "r²SCAN+rVV10 single point, 4 runs: from 65 s (12 atoms, 80 k-points) to 2.3 min (24 atoms, 16 k-points, cell with vacuum) on 4 vCPUs (Intel Xeon), summing to 7.0 min.", "r²SCAN+rVV10 relaxation in a fixed cell (36 atoms, 9 k-points, cell with vacuum, 5 steps): 5 s on one H100 GPU.", "r²SCAN+rVV10 relaxation in a fixed cell, 4 runs (cell with vacuum): from 43 s (60 atoms, 3 k-points, 4 steps) to 8.6 min (96 atoms, 3 k-points, 5 steps) on 16 vCPUs, summing to 12 min.", "r²SCAN+rVV10 single point (36 atoms, 16 k-points, cell with vacuum): 4 s on one H100 GPU.", "r²SCAN+rVV10 single point, 15 runs: from 14 s (12 atoms, 96 k-points) to 3.8 min (60 atoms, 8 k-points, cell with vacuum) on 16 vCPUs, summing to 24 min.", "r²SCAN+rVV10 single point with band energies, 3 runs (cell with vacuum): from 61 s (36 atoms, 16 k-points, bands at 20 k-points) to 4.4 min (96 atoms, 8 k-points, bands at 11 k-points) on 16 vCPUs (AMD EPYC), summing to 9.8 min.", "r²SCAN+rVV10 single point with band energies, 2 runs (12 atoms, bands at 1 k-point): 21 s (60 k-points) and 48 s (36 k-points) on 4 vCPUs (Intel Xeon).", "HSE06 single point with band energies (12 atoms, 36 k-points, bands at 1 k-point): 51 s on 32 vCPUs (Intel Xeon).", "HSE06 single point, 3 runs (cell with vacuum): from 75 s (24 atoms, 9 k-points) to 10 min (60 atoms, 3 k-points) on 16 vCPUs, summing to 19 min.", "Together these used 20 vCPU-hours and 10 s of an H100.", "These runs were for 5 cuts of its faces together."]}}